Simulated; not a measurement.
{"formula": "Ag2RhF5", "space_group": "Cmcm", "property": "spin–orbit splittings at the band edges", "method": {"name": "r²SCAN with spin–orbit coupling", "program": "dft", "known_error": "In our tests on 11 semiconductors with no atom heavier than tellurium, r²SCAN's split-off energies were typically 5% under the measured ones (in Carrier and Wei, arXiv:cond-mat/0403409), while its gaps are usually too narrow, and its spin splittings have had only one test against measurement (Sakano et al., arXiv:1205.3005)."}, "notes": ["The bands, and so the gap, were made self-consistent with spin–orbit coupling, with no atom moved.", "The crystal has an inversion, which with time reversal keeps every level twofold, so no band's spins are split.", "Coordinates of k are in the reciprocal axes of the conventional cell.", "The remaining notes are on the crystal's structure and ground state.", "r²SCAN puts Cu's and Ag's filled d levels too high, so such a compound's gap is typically 1 to 2 eV too narrow, and can close."], "values": {"r²SCAN_gap_without_the_coupling_eV": 0.86, "r²SCAN_gap_with_the_coupling_eV": 0.84, "valence_top_at": "near k = (0.5, 0.5, 0.42)", "conduction_bottom_at": "Γ", "valence_spin_splitting_meV": 0, "valence_spin_splitting_coefficient_α_eV_Å": 0, "conduction_spin_splitting_meV": 0, "conduction_spin_splitting_coefficient_α_eV_Å": 0}, "structure": {"cell": {"a": 3.992, "b": 12.579, "c": 10.176}, "sites": [["Ag", "8f", 0, 0.1298, 0.1046], ["Rh", "4c", 0, 0.838, 0.25], ["F", "4c", 0, 0.3182, 0.25], ["F", "8f", 0, 0.0522, 0.6137], ["F", "8f", 0, 0.2732, 0.6113]], "relaxed_in": "r²SCAN", "starting_structure": "a calculated one from the Alexandria database"}, "ground_state": {"method": "r²SCAN", "program": "dft", "energy_above_hull_meV_per_atom": 61, "magnetic_order": "none"}, "notes_on_the_results": {"notes": ["Without the coupling, neither edge is a threefold level that lies clear of the other bands, so no split-off energy is given."]}, "run_times": {"this_property": ["r²SCAN+SOC single point with band energies (16 atoms, 81 k-points, with a search for the band edges over many further k-points): 16 s on 16 vCPUs (AMD EPYC)."]}}